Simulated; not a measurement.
{"material": "amorphous B₁O₁.₂₉N₀.₁₄ on 4H-SiC", "family": "amorphous insulators on GaN and silicon carbide", "design": {"channel": "4H-SiC", "host": "B", "guest": null, "share": 0.3, "nitrogen": 0.1}, "what": "one cell of amorphous B₁O₁.₂₉N₀.₁₄", "formula": "B56N8O72", "method": "Quenched from the melt with the learned potential PET-MAD, which also gave the vibrations, and relaxed with its cell in r²SCAN (our DFT code). The gap with vibrations is from one snapshot, so its difference from the gap at rest is noisy. A gap is at Γ. It passes over one filled level for every 20 anions, and up to as many empty ones that are spread over fewer than ten atoms. The optical permittivity is from r²SCAN in VASP.", "check_against_measurements": {"summary": "Barriers for holes were compared with 18 photoemission values from three groups, mostly of simple oxides on GaN. A change of insulator within one group's values was 0.63 eV off, against 1.03 eV for predicting no change, but among the metal oxides alone it was hardly better than predicting no change. Barriers for electrons failed the same check (1.6 eV off, no better than no change), and oxynitrides, the interface's own dipole and the other properties are unchecked.", "properties": {"barrier for holes": {"bar": "missed, with an error in a change of 0.63 eV, where 0.5 was allowed and predicting no change gives 1.03", "least_change_taken_as_resolved": "0.65 eV"}}, "failed": {"barrier for electrons": "an error in a change of 1.63 eV, against a bar of 0.50 and 1.60 for predicting no change"}}, "known_limit": "Against 12 measured cases on GaN and SiC, ten of this method's conduction edges were within about 0.8 eV, as often high as low. MgO's was about 3 eV too low, and that of an oxide of Al and Ti 1.5 eV too high. So a change in the barrier for electrons between insulators was no better than predicting none.", "caveats": ["By our own rule, a cell is partly crystallised if its cations' strongest Bragg peak is over half a perfect crystal's. Glassy ones have 0.15 to 0.4 of it, and some lie between.", "The hybrid's gaps of these glasses can miss those of real films by about 2 eV either way. Silica's is 9.9 eV against a measured 8.9 (Afanas'ev and Stesmans, 2000), and MgO's barriers on GaN are 2.3 eV for holes and 0.1 for electrons, against a measured 1.2 and 2.8 (Supardan and colleagues, 2019)."], "quench_ps": 14.1, "partly_crystallised": false, "density_g_cm3": 1.534, "optical_permittivity_zz": 2.003, "gap_ev": {"r2scan": 5.591, "hse06": 6.665, "dielectric_dependent_pbe0": 9.658, "dielectric_dependent_pbe0_with_vibrations": 9.092}, "cations": {"B": {"anions_around": 2.946, "median_bond_angstrom": 1.368}}, "largest_force_left_ev_angstrom": 0.051, "structure_from_learned_potential": {"lattice_angstrom": [[12.451, 0.0, 0.0], [0.0, 12.451, 0.0], [0.0, 0.0, 12.451]], "sites_fractional": [["B", 0.4491, 0.8558, 0.3928], ["O", 0.7401, 0.1578, 0.6866], ["O", 0.8186, 0.9978, 0.7619], ["B", 0.1206, 0.9692, 0.0792], ["B", 0.5774, 0.2593, 0.4924], ["O", 0.2868, 0.4723, 0.2779], ["O", 0.069, 0.0344, 0.6779], ["N", 0.487, 0.0881, 0.7241], ["O", 0.09, 0.2332, 0.7989], ["O", 0.6432, 0.4988, 0.8043], ["B", 0.1998, 0.2354, 0.7875], ["O", 0.5175, 0.2782, 0.5811], ["B", 0.0012, 0.0688, 0.5974], ["B", 0.5845, 0.5876, 0.7894], ["B", 0.899, 0.8072, 0.5939], ["O", 0.2026, 0.2472, 0.0259], ["B", 0.7204, 0.4044, 0.4897], ["B", 0.153, 0.2975, 0.4855], ["B", 0.2524, 0.0369, 0.8281], ["O", 0.4016, 0.5666, 0.3959], ["B", 0.2782, 0.3202, 0.0581], ["B", 0.5809, 0.1698, 0.9305], ["O", 0.4862, 0.117, 0.9212], ["O", 0.1772, 0.8795, 0.1064], ["B", 0.8161, 0.0789, 0.6879], ["B", 0.5412, 0.7626, 0.8565], ["O", 0.4391, 0.7872, 0.3086], ["B", 0.7564, 0.1458, 0.2884], ["B", 0.925, 0.1942, 0.9234], ["N", 0.623, 0.3065, 0.7477], ["B", 0.1005, 0.265, 0.2373], ["O", 0.0141, 0.5435, 0.2598], ["O", 0.6995, 0.47, 0.5748], ["O", 0.5493, 0.9926, 0.5682], ["O", 0.6089, 0.6826, 0.8456], ["B", 0.208, 0.6901, 0.4706], ["O", 0.8709, 0.8259, 0.6992], ["B", 0.3222, 0.9935, 0.487], ["O", 0.85, 0.8786, 0.252], ["O", 0.9162, 0.2695, 0.8507], ["O", 0.5333, 0.1978, 0.4132], ["B", 0.6177, 0.4072, 0.1821], ["O", 0.9873, 0.9231, 0.8125], ["O", 0.3716, 0.2826, 0.0986], ["N", 0.0426, 0.4863, 0.5491], ["O", 0.6651, 0.2046, 0.2731], ["O", 0.0127, 0.9674, 0.0931], ["O", 0.0734, 0.4273, 0.1134], ["B", 0.8181, 0.9798, 0.2292], ["B", 0.5601, 0.2014, 0.3066], ["B", 0.9678, 0.6235, 0.3194], ["O", 0.004, 0.8148, 0.5637], ["N", 0.2584, 0.3266, 0.7586], ["B", 0.0393, 0.389, 0.6148], ["B", 0.7215, 0.7584, 0.576], ["B", 0.3725, 0.6017, 0.4941], ["O", 0.1514, 0.7806, 0.4522], ["B", 0.3801, 0.8897, 0.9001], ["B", 0.9312, 0.0393, 0.0719], ["B", 0.3736, 0.7499, 0.2305], ["O", 0.2551, 0.1416, 0.8076], ["O", 0.6971, 0.6545, 0.6031], ["N", 0.4494, 0.4051, 0.7109], ["B", 0.4545, 0.2937, 0.1678], ["O", 0.0453, 0.0911, 0.5005], ["O", 0.3028, 0.8564, 0.9673], ["O", 0.665, 0.4477, 0.2731], ["B", 0.1597, 0.1619, 0.0803], ["B", 0.6715, 0.1964, 0.7628], ["O", 0.84, 0.029, 0.1333], ["O", 0.9879, 0.3779, 0.7117], ["O", 0.7093, 0.364, 0.9135], ["B", 0.4654, 0.0377, 0.6262], ["B", 0.3513, 0.3617, 0.7358], ["O", 0.0982, 0.1777, 0.1707], ["B", 0.9519, 0.5532, 0.5202], ["B", 0.1332, 0.4929, 0.4745], ["N", 0.4742, 0.8372, 0.8719], ["N", 0.1813, 0.3966, 0.432], ["O", 0.7909, 0.4391, 0.4124], ["O", 0.8188, 0.7791, 0.5253], ["O", 0.2593, 0.4291, 0.0421], ["O", 0.6646, 0.1503, 0.8613], ["B", 0.7572, 0.5643, 0.5865], ["B", 0.3422, 0.5639, 0.303], ["O", 0.6536, 0.8391, 0.6007], ["B", 0.4487, 0.5153, 0.6689], ["O", 0.1749, 0.0599, 0.0437], ["B", 0.0665, 0.5269, 0.1668], ["B", 0.8917, 0.9153, 0.7589], ["N", 0.9351, 0.12, 0.9937], ["B", 0.6573, 0.3898, 0.8206], ["B", 0.5349, 0.327, 0.6771], ["O", 0.2158, 0.0143, 0.4647], ["O", 0.3114, 0.6941, 0.5078], ["B", 0.0727, 0.9775, 0.7716], ["O", 0.6754, 0.3063, 0.4759], ["O", 0.1486, 0.5822, 0.1125], ["B", 0.9241, 0.8171, 0.3011], ["B", 0.6617, 0.3309, 0.0062], ["O", 0.0107, 0.2996, 0.2887], ["B", 0.0476, 0.8151, 0.4619], ["B", 0.2254, 0.3947, 0.3234], ["B", 0.0028, 0.2963, 0.7841], ["O", 0.68, 0.3921, 0.094], ["O", 0.3374, 0.6458, 0.2317], ["O", 0.5383, 0.8379, 0.4541], ["O", 0.1921, 0.2015, 0.4513], ["O", 0.8934, 0.0856, 0.6089], ["B", 0.2767, 0.8474, 0.0735], ["O", 0.8564, 0.1912, 0.2937], ["O", 0.4988, 0.5964, 0.7222], ["O", 0.3623, 0.0313, 0.5815], ["B", 0.766, 0.4197, 0.3058], ["O", 0.8662, 0.5623, 0.5886], ["O", 0.1698, 0.5907, 0.4411], ["O", 0.4789, 0.2089, 0.2335], ["O", 0.842, 0.3747, 0.2427], ["O", 0.9318, 0.7123, 0.268], ["B", 0.9029, 0.2881, 0.274], ["O", 0.9918, 0.8569, 0.378], ["O", 0.3571, 0.9938, 0.8513], ["O", 0.3515, 0.8112, 0.1433], ["B", 0.1525, 0.1012, 0.4757], ["O", 0.9513, 0.613, 0.4274], ["O", 0.1687, 0.9684, 0.8246], ["B", 0.1692, 0.4768, 0.0771], ["O", 0.3734, 0.9319, 0.4121], ["B", 0.4526, 0.0734, 0.8245], ["O", 0.5098, 0.3888, 0.1799], ["O", 0.7519, 0.0358, 0.2976], ["B", 0.5781, 0.8925, 0.5407], ["O", 0.3952, 0.5364, 0.5782], ["O", 0.1986, 0.3121, 0.2558], ["O", 0.594, 0.2438, 0.0118], ["O", 0.0912, 0.2999, 0.5767]]}, "structure_after_r2scan": {"lattice_angstrom": [[12.363, 0.763, -0.605], [0.763, 12.937, 0.634], [-0.605, 0.634, 12.763]], "sites_fractional": [["B", 0.4537, 0.8163, 0.4184], ["O", 0.7733, 0.2045, 0.6676], ["O", 0.8597, 0.0294, 0.7146], ["B", 0.1432, 0.9799, 0.1168], ["B", 0.5455, 0.2927, 0.4838], ["O", 0.2803, 0.4595, 0.2863], ["O", 0.104, 0.0804, 0.6763], ["N", 0.5038, 0.0202, 0.7191], ["O", 0.1395, 0.256, 0.8092], ["O", 0.6417, 0.4707, 0.858], ["B", 0.2446, 0.2509, 0.7804], ["O", 0.5372, 0.2856, 0.589], ["B", 0.0332, 0.108, 0.5857], ["B", 0.5815, 0.5634, 0.8295], ["B", 0.9257, 0.8017, 0.6274], ["O", 0.2195, 0.2413, 0.0668], ["B", 0.6393, 0.4551, 0.4491], ["B", 0.158, 0.2967, 0.4834], ["B", 0.2957, 0.0575, 0.8408], ["O", 0.3538, 0.5376, 0.4332], ["B", 0.2472, 0.339, 0.0767], ["B", 0.635, 0.1272, 0.902], ["O", 0.5523, 0.0681, 0.9026], ["O", 0.206, 0.885, 0.142], ["B", 0.8531, 0.1245, 0.6585], ["B", 0.5305, 0.7253, 0.9132], ["O", 0.4263, 0.7341, 0.3645], ["B", 0.7504, 0.1525, 0.2828], ["B", 0.9603, 0.21, 0.9181], ["N", 0.6406, 0.3219, 0.7455], ["B", 0.0878, 0.268, 0.2511], ["O", 0.9233, 0.5449, 0.2543], ["O", 0.6464, 0.4942, 0.5448], ["O", 0.5624, 0.9554, 0.5596], ["O", 0.5874, 0.6364, 0.9022], ["B", 0.1406, 0.6762, 0.4316], ["O", 0.92, 0.85, 0.7161], ["B", 0.3344, 0.9789, 0.4717], ["O", 0.8257, 0.8993, 0.1962], ["O", 0.9568, 0.2848, 0.8405], ["O", 0.5274, 0.2138, 0.4243], ["B", 0.647, 0.3547, 0.1368], ["O", 0.0362, 0.9562, 0.7958], ["O", 0.3539, 0.3525, 0.094], ["N", 0.0238, 0.4784, 0.523], ["O", 0.6571, 0.2139, 0.2988], ["O", 0.0331, 0.9833, 0.1163], ["O", 0.9897, 0.4349, 0.1201], ["B", 0.8106, 0.0057, 0.1909], ["B", 0.5506, 0.2289, 0.3202], ["B", 0.8999, 0.6294, 0.3105], ["O", 0.9846, 0.835, 0.549], ["N", 0.2886, 0.3342, 0.7299], ["B", 0.0431, 0.3849, 0.5974], ["B", 0.7634, 0.7269, 0.6023], ["B", 0.33, 0.6093, 0.501], ["O", 0.0667, 0.7621, 0.4074], ["B", 0.4041, 0.8944, 0.947], ["B", 0.9512, 0.0609, 0.0737], ["B", 0.377, 0.7176, 0.2694], ["O", 0.3102, 0.1567, 0.8108], ["O", 0.705, 0.6434, 0.6067], ["N", 0.4558, 0.4306, 0.6775], ["B", 0.4539, 0.3198, 0.1464], ["O", 0.0717, 0.0986, 0.4912], ["O", 0.3378, 0.9023, 0.0241], ["O", 0.6637, 0.4246, 0.2082], ["B", 0.1683, 0.1671, 0.117], ["B", 0.7038, 0.2165, 0.7434], ["O", 0.8534, 0.0652, 0.1161], ["O", 0.0075, 0.3808, 0.6948], ["O", 0.7456, 0.3124, 0.9143], ["B", 0.4805, 0.9951, 0.6187], ["B", 0.3661, 0.3831, 0.7017], ["O", 0.0951, 0.1883, 0.1895], ["B", 0.9164, 0.5373, 0.4993], ["B", 0.1053, 0.4872, 0.4494], ["N", 0.4778, 0.8108, 0.9295], ["N", 0.1699, 0.3947, 0.4261], ["O", 0.6975, 0.4904, 0.3713], ["O", 0.8744, 0.7134, 0.6202], ["O", 0.1726, 0.4283, 0.0508], ["O", 0.6936, 0.138, 0.8167], ["B", 0.7318, 0.551, 0.5689], ["B", 0.3207, 0.5429, 0.3268], ["O", 0.7116, 0.8256, 0.5807], ["B", 0.458, 0.5444, 0.6672], ["O", 0.1942, 0.0668, 0.0968], ["B", 0.9862, 0.5225, 0.178], ["B", 0.939, 0.9464, 0.7404], ["N", 0.9621, 0.1355, 0.9893], ["B", 0.6735, 0.3708, 0.837], ["B", 0.5497, 0.3496, 0.6675], ["O", 0.2338, 0.0271, 0.4278], ["O", 0.2394, 0.683, 0.4844], ["B", 0.1117, 0.0194, 0.7701], ["O", 0.5752, 0.3796, 0.4287], ["O", 0.0777, 0.5651, 0.1451], ["B", 0.8647, 0.8261, 0.2774], ["B", 0.714, 0.2582, 0.0012], ["O", 0.0014, 0.2871, 0.3078], ["B", 0.9802, 0.8154, 0.445], ["B", 0.2123, 0.3935, 0.3239], ["B", 0.0393, 0.3081, 0.779], ["O", 0.7303, 0.2992, 0.0961], ["O", 0.3318, 0.6268, 0.2578], ["O", 0.5562, 0.8013, 0.4704], ["O", 0.2088, 0.2056, 0.4552], ["O", 0.9257, 0.1449, 0.5874], ["B", 0.3086, 0.856, 0.116], ["O", 0.8525, 0.1841, 0.2951], ["O", 0.5168, 0.5933, 0.7383], ["O", 0.3748, 0.0088, 0.5647], ["B", 0.7302, 0.4234, 0.2986], ["O", 0.8356, 0.5107, 0.5575], ["O", 0.1176, 0.5826, 0.3986], ["O", 0.4653, 0.2639, 0.2448], ["O", 0.8267, 0.3627, 0.3258], ["O", 0.8757, 0.7248, 0.2547], ["B", 0.892, 0.2764, 0.3062], ["O", 0.8914, 0.8552, 0.3765], ["O", 0.3934, 0.9888, 0.8743], ["O", 0.3795, 0.7851, 0.1811], ["B", 0.1737, 0.109, 0.4619], ["O", 0.8912, 0.6148, 0.416], ["O", 0.2024, 0.0135, 0.8403], ["B", 0.089, 0.4716, 0.097], ["O", 0.378, 0.9005, 0.4175], ["B", 0.4973, 0.0283, 0.8196], ["O", 0.5415, 0.3475, 0.0985], ["O", 0.743, 0.0545, 0.2552], ["B", 0.6066, 0.8624, 0.5375], ["O", 0.3932, 0.6102, 0.5935], ["O", 0.1753, 0.3264, 0.256], ["O", 0.6592, 0.174, 0.9922], ["O", 0.1004, 0.2958, 0.5699]]}, "run_times": ["r²SCAN and HSE06 on the channel's crystal in our DFT code (8 atoms): 8 s on 16 vCPUs (Intel Xeon).", "melt, quench and vibrations of the glass with PET-MAD, 6 runs (136 atoms): 3,116 to 3,662 s each on 4 vCPUs (AMD EPYC).", "r²SCAN relaxation of the glass in our DFT code, 6 runs (136 atoms): 267 to 614 s each on 16 vCPUs (AMD EPYC).", "levels of the glass in our DFT code, once with HSE06 and twice with dielectric-dependent PBE0, 6 runs (136 atoms): 263 to 459 s each on 16 vCPUs (AMD EPYC, Intel Xeon).", "melt and quench of the insulator on the channel with PET-MAD, 10 runs (306 atoms): 1,267 to 2,378 s each on 16 vCPUs (AMD EPYC).", "r²SCAN relaxation of the stack in our DFT code, 10 runs (402 atoms): 190 to 589 s each on 16 vCPUs (AMD EPYC, Intel Xeon)."]}